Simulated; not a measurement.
{"material": "amorphous Si₈₈C₁₂ at 2.257 g/cm³", "family": "covalent amorphous films", "design": {"base": "Si", "second": "C", "second_percent": 12, "third": null, "third_percent": 0, "fourth": null, "fourth_percent": 0, "packing": 95}, "nominal_atomic_percent": {"C": 12.0, "Si": 88.0}, "method": "One cell of this glass, which learned potentials quenched from the melt and DFT then relaxed. One cell's values scatter about the glass's. Springs hindered gas molecules from forming while it was hot, and where there is Si they also hinder any O from bonding to C or H. The density is an input. So fast a quench leaves far more dangling bonds than a real film has, and the composition may really crystallise or unmix. VASP then calculated the cells in r²SCAN+rVV10 at one k-point, without spin. A cell counts as relaxed if no force is over 0.15 eV/Å. A learned potential proposes how the ions follow a strain or a field, and directions in which it slides are pinned. That can leave one cell's modulus a fifth too high. The moduli are Voigt's averages, an upper bound. Neighbours are counted within 0.4 Å of the sum of their covalent radii but not across four-membered rings, and their means are over the atoms other than hydrogen. The mean bond length averages each kind of bond's median, and leaves out bonds to hydrogen. The formation energy is from the elements' crystals and molecules, whose runs had their own cutoff and k-meshes, with no correction. The electrons' responses are plain r²SCAN's. ε∞ and the Born charges are from our DFT code, by perturbation theory on a 6×6×6 mesh, and the ions' part of κ from its r²SCAN+rVV10 forces at one k-point, all with the cells as VASP had relaxed them. VASP's spectrum, of independent electrons on a 2×2×2 mesh, serves only to test each cell's gap and ε∞. No index is given.", "check_against_measurements": {"summary": "Against measurements on deposited films, at their measured densities, this method's mean error, and its root-mean-square error in a change, were: Young's modulus 15% high and 31% (9 cases, and 4 with no value); index 31% high and 76% (10 cases, and 7 with no value); dielectric constant κ 4% low and 23% (13 cases, and 1 with no value). Over amorphous materials of all sorts, they were 1% high and 2% for 50 bond lengths, and 1% high and 13% for 53 coordination numbers. The index did no better than predicting no change. No formation energy or thermal conductivity was compared. Those cases had ε∞, the Born charges and the forces from VASP, so κ with our DFT code's hasn't been compared with measurements.", "properties": {"Young's modulus": {"bar": "missed, with an error in a change of 31%, against a bar of 22% and 143% for predicting no change", "least_change_taken_as_resolved": "37%"}, "dielectric constant κ": {"bar": "missed, with an error in a change of 23%, against a bar of 15% and 40% for predicting no change", "least_change_taken_as_resolved": "27%"}, "mean bond length": {"bar": "missed, with an error in a change of 2.7% among films, against a bar of 2% and 22% for predicting no change", "least_change_taken_as_resolved": "4%"}, "mean coordination number": {"bar": "missed, with an error in a change of 13% (15% among films), against a bar of 10% and 69% for predicting no change", "least_change_taken_as_resolved": "17%"}}, "failed": {"refractive index": "an error in a change of 76%, against a bar of 3.5% and 18% for predicting no change"}}, "atoms_in_the_cell": {"C": 12, "Si": 88}, "density_g_per_cm3": 2.257, "youngs_modulus_gpa": 121.037, "mean_coordination": 3.98, "mean_bond_length_angstrom": 2.286, "formation_energy_ev_per_atom": 0.301, "pressure_gpa": -3.434, "static_dielectric_constant": 17.263, "bulk_modulus_gpa": 68.82, "shear_modulus_gpa": 50.145, "electronic_dielectric_constant": 15.923, "hse06_gap_between_levels_at_gamma_ev": 1.02, "failures": [], "structure_from_the_learned_potential": {"cubic_cell_side_angstrom": 12.438, "positions_angstrom": {"C": [[5.404, 6.969, 10.243], [2.936, 4.636, 11.442], [3.988, 9.172, 9.516], [11.806, 11.231, 10.73], [0.921, 8.77, 9.694], [6.873, 9.847, 9.891], [2.173, 10.512, 11.395], [2.835, 7.552, 11.907], [4.75, 11.937, 10.327], [3.527, 0.078, 0.824], [4.847, 9.735, 12.354], [2.109, 11.394, 8.494]], "Si": [[11.84, 5.304, 3.835], [9.043, 0.808, 1.435], [3.959, 10.942, 8.889], [0.96, 1.925, 11.777], [9.694, 1.242, 9.322], [1.16, 11.817, 4.905], [0.526, 8.69, 6.167], [2.706, 6.1, 8.292], [9.204, 8.175, 5.199], [12.117, 0.04, 12.123], [7.05, 4.937, 7.195], [3.231, 5.319, 2.585], [10.214, 11.335, 9.672], [1.005, 10.672, 9.929], [5.816, 0.706, 3.929], [3.774, 6.273, 10.978], [8.954, 7.452, 9.294], [0.514, 1.428, 5.912], [1.681, 12.36, 1.315], [9.345, 2.179, 5.104], [7.57, 0.891, 8.295], [7.643, 5.536, 3.387], [2.945, 4.048, 9.641], [3.55, 8.673, 0.828], [1.221, 8.863, 3.74], [3.828, 11.247, 11.827], [11.446, 4.46, 10.043], [8.655, 0.109, 6.354], [2.533, 4.546, 6.45], [11.181, 12.344, 1.895], [4.13, 4.448, 4.682], [4.634, 7.67, 8.584], [1.859, 10.515, 6.772], [10.953, 9.692, 5.496], [5.311, 8.0, 4.625], [2.53, 8.848, 10.587], [5.178, 3.117, 9.425], [3.889, 4.035, 0.548], [2.661, 2.127, 6.628], [6.288, 4.602, 0.382], [4.526, 11.882, 2.326], [3.319, 1.754, 12.406], [6.97, 6.057, 9.495], [11.503, 9.935, 12.151], [0.291, 1.654, 2.448], [7.838, 1.758, 3.226], [6.541, 9.204, 8.066], [12.193, 3.292, 0.836], [0.255, 4.751, 5.911], [7.11, 4.05, 10.658], [0.996, 2.424, 9.486], [2.438, 0.851, 8.599], [0.655, 7.511, 8.303], [11.981, 10.657, 3.607], [9.133, 9.901, 0.235], [11.177, 4.106, 7.606], [6.904, 11.461, 5.194], [6.072, 10.53, 1.1], [9.45, 3.184, 10.737], [4.112, 1.237, 10.204], [8.66, 9.491, 10.432], [5.443, 8.919, 10.713], [1.13, 6.952, 0.154], [8.69, 8.728, 7.375], [9.635, 5.933, 4.548], [11.666, 1.856, 7.961], [6.028, 5.769, 5.176], [1.381, 10.11, 0.667], [11.13, 6.661, 9.494], [7.611, 8.943, 1.812], [6.681, 6.732, 1.607], [9.197, 4.344, 6.289], [5.412, 10.89, 6.959], [11.718, 2.741, 4.385], [7.364, 9.244, 4.165], [0.981, 4.774, 11.805], [9.944, 10.801, 7.317], [7.828, 3.701, 1.951], [12.17, 8.046, 11.021], [7.749, 11.849, 12.408], [4.559, 7.288, 2.476], [6.636, 11.748, 10.145], [9.767, 2.956, 0.626], [4.733, 2.227, 5.449], [3.913, 9.687, 5.707], [6.17, 2.707, 7.386], [2.982, 10.686, 3.808], [1.127, 6.629, 2.595]]}}, "structure_relaxed_by_dft": {"cubic_cell_side_angstrom": 12.438, "positions_angstrom": {"C": [[5.541, 7.057, 10.227], [3.587, 4.642, 11.301], [4.017, 9.176, 9.492], [11.871, 11.334, 10.775], [0.938, 8.78, 9.667], [6.914, 9.891, 9.864], [2.195, 10.49, 11.402], [2.882, 7.47, 11.829], [4.763, 11.942, 10.322], [3.497, 0.11, 0.823], [4.842, 9.718, 12.347], [2.125, 11.393, 8.488]], "Si": [[11.777, 5.467, 3.448], [8.983, 0.777, 1.451], [3.963, 10.945, 8.89], [1.079, 2.242, 11.798], [9.673, 1.245, 9.397], [1.232, 11.688, 4.934], [0.516, 8.646, 6.138], [2.686, 6.058, 8.116], [9.203, 8.192, 5.187], [12.2, 0.265, 12.136], [7.07, 4.943, 7.177], [3.225, 5.302, 2.545], [10.26, 11.354, 9.703], [1.031, 10.695, 9.941], [5.797, 0.664, 3.945], [4.113, 6.31, 11.124], [8.998, 7.496, 9.263], [0.54, 1.12, 6.147], [1.619, 12.403, 1.291], [9.335, 2.114, 5.134], [7.571, 0.907, 8.296], [7.588, 5.572, 3.427], [3.029, 4.171, 9.62], [3.514, 8.637, 0.79], [1.276, 8.903, 3.713], [3.833, 11.253, 11.822], [11.134, 4.487, 10.061], [8.65, 0.077, 6.396], [2.389, 4.493, 6.285], [11.137, 12.361, 1.84], [4.11, 4.433, 4.644], [4.654, 7.676, 8.552], [1.902, 10.402, 6.798], [10.963, 9.709, 5.462], [5.305, 7.984, 4.617], [2.559, 8.832, 10.556], [5.158, 3.116, 9.369], [4.007, 4.022, 0.524], [2.662, 2.096, 6.596], [6.329, 4.565, 0.465], [4.542, 11.883, 2.304], [3.379, 1.8, 12.384], [7.061, 6.059, 9.505], [11.581, 9.979, 12.181], [0.1, 1.701, 2.479], [7.81, 1.692, 3.277], [6.538, 9.227, 8.037], [11.681, 3.796, 1.621], [0.116, 4.469, 5.508], [7.034, 4.035, 10.692], [1.113, 2.447, 9.492], [2.473, 0.858, 8.564], [0.662, 7.493, 8.268], [12.008, 10.678, 3.582], [9.152, 9.932, 0.215], [11.172, 4.092, 7.496], [6.899, 11.44, 5.214], [6.077, 10.526, 1.081], [9.295, 3.151, 10.848], [4.12, 1.251, 10.184], [8.698, 9.509, 10.413], [5.482, 8.979, 10.687], [1.202, 6.687, 0.014], [8.677, 8.757, 7.352], [9.632, 5.982, 4.466], [11.692, 1.894, 8.117], [5.983, 5.766, 5.199], [1.438, 10.107, 0.698], [11.148, 6.702, 9.502], [7.621, 8.946, 1.792], [6.666, 6.743, 1.599], [9.187, 4.352, 6.209], [5.39, 10.905, 6.953], [11.763, 2.343, 4.65], [7.347, 9.237, 4.16], [0.254, 4.471, 12.003], [9.978, 10.787, 7.333], [7.739, 3.679, 2.102], [12.231, 8.046, 11.049], [7.726, 11.851, 12.38], [4.526, 7.287, 2.461], [6.64, 11.777, 10.132], [9.601, 2.992, 0.788], [4.738, 2.219, 5.415], [3.947, 9.644, 5.698], [6.198, 2.707, 7.341], [3.055, 10.669, 3.792], [1.182, 6.721, 2.478]]}}, "run_times": ["melt and quenches on learned NEPs in LAMMPS, and an anneal on PET-MAD-S 1.6, 6 runs (100 atoms): 2,027 to 5,238 s each on 4 vCPUs (AMD EPYC, Intel Xeon).", "r²SCAN response to a field in our DFT code, 2 runs (100 atoms): 91 to 97 s each on one H100.", "r²SCAN+rVV10 force constants in our DFT code, along moves proposed by the learned potential PET-MAD-S 1.6, 2 runs (100 atoms): 159 to 199 s each on 8 vCPUs (AMD EPYC)."]}